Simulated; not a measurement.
{"material": "amorphous InGaZnO₄", "defect": "electrons trapped by the film itself, singly and as a closed-shell pair", "method": "These results are calculated by density functional theory, in the hybrid HSE06 unless a key names another functional. The film is modelled by 6 periodic cells, with no surface, which were chosen from 8 for a low energy and a wide gap. First the learned potential PET-MAD-S 1.6 quenched them from the melt at about 60 K/ps, with springs to keep hot anions from pairing. r²SCAN then aged each by keeping whichever of over 100 local disturbances lowered it, and r²SCAN+rVV10 relaxed it to zero stress. Plain r²SCAN then relaxed its atoms once more. Each site is one cell, with the deepest trap that was found in it at each charge. A pair can lie elsewhere than a single carrier, or switch several bonds, so U needn't be one trap's. Our plane-wave PAW DFT code relaxed each charge at fixed volume and spin, first in r²SCAN (500 eV) from distorted starts and from the neighbouring charges' structures, and then in HSE06 (450 eV) from the best of those, at the k-point (¼, ¼, ¼), with Γ too for the band edges. Spin–orbit coupling and zero-point motion are left out. Charged cells have Kumagai and Oba's correction, and vertical levels that of Gake et al., both in our own code, with the film's dielectric constants from perturbation theory in r²SCAN, at Γ in one to three of its cells.", "known_error": "In our tests, mostly on vacancies, H and main-group guests in oxides and nitrides, a site's thermodynamic level in HSE06 moved by 0.05 eV in VASP at the same structures (root mean square), by 0.2 in a cell four times as large, and by 0.2 with 60% more starts, which moved a mean of six sites by 0.1. Most hardly moved, and a few by 1 eV or more. Those starts moved HSE06's vertical levels by 0.4 eV, and formation energies in both HSE06 and r²SCAN by 0.2, apart from two sites in Si₃N₄. Where we compared them, HSE06's gaps of such cells lay from about 1.5 eV under measured ones (SiO₂ and AlN) to about 1 over (Nb₂O₅), so whether a level near an edge is in a real film's gap isn't settled.", "check_against_measurements": "In HSE06, eleven vertical levels in amorphous oxides were 0.9 eV from measured absorption, photoemission and detrapping energies (root mean square), which misses our bar of 0.6, though an absorption also has the attraction that these leave out. The error in a change was 1.2 eV, against 2.1 for predicting none. HSE06's thermodynamic levels in two silicate glasses failed against redox potentials in melts: under 80% of pairs were in order, and changes were worse than predicting none. A melt compensates each charge and these cells don't, and the errors follow the defect's charge, by about 1 eV for each unit.", "definitions": "A level is the Fermi level at which two relaxed charges are equal in energy, whatever barrier lies between them. A vertical level keeps the atoms of its first charge, and has no attraction between electron and hole. Each method's edges are its own highest filled and lowest empty levels of the same cell with nothing added. They can be tail states, and they and the film's own traps can lie on the miscoordinated atoms that a fast quench leaves. U is the level at which a charge gains an electron less that at which it loses one. A carrier counts as spread if under about half of it lies in a sphere of 15 atoms' volume. So small a cell can't hold a shallow, hydrogen-like state. A state with no unpaired electron is spin-restricted. Each method has its own state of each charge, which is the lowest that it found, except that one with a spread carrier has to be 0.7 eV lower to count. Charges that weren't tried can be lower, as the film itself can trap further carriers. A bond is any contact within 0.45 Å of the covalent radii's sum that no third atom bridges at over 80°. An atom's spin or share is that in its Voronoi cell.", "charges_tried": ["0", "−1", "−2"], "site": "1 of 6", "the_host_cells_atoms_by_number_of_bonds_in_r2scan": {"Ga": {"4": 6, "5": 8, "6": 1}, "In": {"5": 6, "6": 9}, "O": {"2": 1, "3": 20, "4": 38, "5": 1}, "Zn": {"4": 11, "5": 3, "6": 1}}, "structure_before_relaxing_made_from_the_r2scan_host": {"lattice_angstrom": [[10.942, -0.154, -0.306], [-0.154, 10.827, 0.158], [-0.302, 0.157, 10.75]], "positions_angstrom": {"Ga1": [3.92, 10.62, 8.98], "Ga2": [4.67, 2.75, 1.48], "Ga3": [8.18, 0.43, 5.32], "Ga4": [5.01, 9.77, 6.33], "Ga5": [0.41, 10.18, 9.8], "Ga6": [4.98, 7.7, 8.51], "Ga7": [7.88, 6.59, 10.1], "Ga8": [2.89, 10.76, 1.01], "Ga9": [5.82, 5.01, 3.67], "Ga10": [0.45, 5.38, 10.34], "Ga11": [8.26, 3.6, 6.56], "Ga12": [8.92, 6.56, 2.73], "Ga13": [6.26, 7.88, 3.9], "Ga14": [7.44, 6.81, 6.64], "Ga15": [8.37, 9.06, 1.46], "In16": [-0.2, 1.94, 5.29], "In17": [5.55, 2.37, 5.08], "In18": [5.66, 10.84, 2.97], "In19": [5.35, 5.43, 0.11], "In20": [1.69, 7.91, 7.05], "In21": [1.86, 0.28, 6.72], "In22": [2.35, 1.67, 3.27], "In23": [3.07, 6.03, 2.58], "In24": [0.12, 4.09, 2.6], "In25": [2.75, 7.51, -0.29], "In26": [2.45, 4.02, 5.53], "In27": [0.57, 8.9, 2.4], "In28": [7.82, 9.44, 8.82], "In29": [8.68, 3.73, 10.2], "In30": [10.15, 1.23, 0.97], "O31": [9.84, 9.07, 9.24], "O32": [10.08, 5.34, 3.38], "O33": [4.79, 6.64, 4.02], "O34": [7.09, 9.92, 10.76], "O35": [3.82, 6.34, 9.24], "O36": [3.52, 3.52, 7.54], "O37": [9.29, 3.31, 8.1], "O38": [1.39, 9.42, 11.23], "O39": [9.79, 8.13, 3.26], "O40": [4.58, 4.26, 5.17], "O41": [9.6, 5.67, 9.81], "O42": [1.33, 4.12, 9.21], "O43": [6.87, 3.57, 4.03], "O44": [8.33, 0.29, 7.45], "O45": [0.33, 1.56, 7.42], "O46": [2.93, 1.9, 1.26], "O47": [1.66, 6.07, 0.93], "O48": [4.3, 7.04, 1.15], "O49": [4.81, 9.42, 4.46], "O50": [6.53, 3.07, 7.01], "O51": [3.78, 11.0, 7.17], "O52": [2.11, 4.25, 3.4], "O53": [8.77, 2.26, 5.42], "O54": [2.21, -0.34, 2.62], "O55": [9.93, 10.03, 1.48], "O56": [2.04, 1.89, 5.3], "O57": [8.43, 5.36, 6.09], "O58": [6.29, 0.52, 5.81], "O59": [7.02, 4.96, 10.36], "O60": [2.82, 0.84, 9.75], "O61": [5.72, 6.28, 7.21], "O62": [6.14, 7.41, 10.08], "O63": [4.22, 3.69, 10.53], "O64": [6.76, 8.94, 2.45], "O65": [2.45, 5.96, 6.43], "O66": [1.06, 6.87, 9.0], "O67": [7.18, 8.17, 5.47], "O68": [4.83, 4.52, 2.15], "O69": [5.95, 9.24, 7.88], "O70": [6.26, 1.79, 1.43], "O71": [7.18, 6.3, 3.23], "O72": [4.48, 1.68, 3.42], "O73": [1.47, 9.47, 5.53], "O74": [0.13, 1.08, 10.25], "O75": [8.47, 7.42, 11.72], "O76": [7.66, 0.65, 3.5], "O77": [-0.36, 7.47, 6.56], "O78": [9.75, 10.63, 5.23], "O79": [3.97, 8.96, 9.68], "O80": [1.44, 9.65, 8.36], "O81": [11.18, 1.84, 2.84], "O82": [5.44, 1.08, 9.13], "O83": [4.58, 10.18, 1.33], "O84": [0.31, 4.06, 5.92], "O85": [2.0, 7.68, 3.3], "O86": [8.15, 7.33, 8.29], "O87": [9.11, 3.06, 1.6], "O88": [3.84, 8.24, 6.88], "O89": [8.72, 1.49, -0.64], "O90": [0.32, 3.55, 0.58], "Zn91": [0.23, 3.51, 7.78], "Zn92": [1.79, 2.4, -0.31], "Zn93": [9.68, 1.3, 8.42], "Zn94": [5.19, 4.44, 7.19], "Zn95": [7.72, 2.47, 2.73], "Zn96": [6.65, 0.99, 10.67], "Zn97": [2.66, 5.19, 8.29], "Zn98": [6.65, 1.21, 7.69], "Zn99": [10.31, 8.85, 5.02], "Zn100": [5.57, 8.6, 0.63], "Zn101": [10.29, 5.62, 5.32], "Zn102": [4.0, 2.49, 9.1], "Zn103": [2.89, 9.17, 4.14], "Zn104": [4.2, 6.64, 5.83], "Zn105": [10.15, 7.34, 8.29]}}, "gap_in_hse06_ev": 2.77, "gap_in_r2scan_ev": 1.57, "levels": [{"charges": "0/−1", "above_valence_edge_in_hse06_ev": null, "below_conduction_edge_in_hse06_ev": null, "notes_on_hse06": ["Here there is no value, as a carrier is spread over the cell at charge −1."]}, {"charges": "−1/−2", "above_valence_edge_in_hse06_ev": null, "below_conduction_edge_in_hse06_ev": null, "notes_on_hse06": ["Here there is no value, as a carrier is spread over the cell at charge −1 and −2."]}, {"charges": "0/−2", "above_valence_edge_in_hse06_ev": null, "below_conduction_edge_in_hse06_ev": null, "notes_on_hse06": ["Here there is no value, as a carrier is spread over the cell at charge −2."]}], "states_in_hse06": [{"charge": "0", "unpaired_electrons": 0, "lowest_of_the_charges_tried_at_fermi_levels": "throughout the gap", "unpaired_electrons_tried_in_either_method": [0], "starts": {"HSE06": 1, "r²SCAN": 1}, "largest_force_ev_per_angstrom": 0.011}, {"charge": "−1", "unpaired_electrons": 1, "carriers": "some spread over the cell", "atoms_with_most_spin": [{"atom": "In27", "spin": 0.03, "bonds": "O at 2.08, O at 2.13, O at 2.17, O at 2.20, O at 2.24 Å"}], "unpaired_electrons_tried_in_either_method": [1], "starts": {"HSE06": 6, "r²SCAN": 10}, "largest_force_ev_per_angstrom": 0.009}, {"charge": "−2", "unpaired_electrons": 0, "carriers": "some spread over the cell", "unpaired_electrons_tried_in_either_method": [0], "starts": {"HSE06": 1, "r²SCAN": 25}, "largest_force_ev_per_angstrom": 0.054}]}